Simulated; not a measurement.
{"material": "amorphous SiO₂/largely crystalline HfO₂ with an oxide layer of 50% B and 50% Ca, at 10.9×10¹⁴ cations/cm²", "family": "thinner and thicker dipole layers between amorphous silica and largely crystalline hafnia", "design": {"dopant": "B", "codopant": "Ca", "share": 50, "cations": 12}, "added_cations_1e14_per_cm2": {"B": 5.44, "Ca": 5.44}, "method": "Learned potentials made this structure. NEP89 quenched the two films, and PET-MAD relaxed them, and then, with every mass set to 25 u, melted the middle of the stack at 5000 K, held it at 3200 K for 4.5 ps, cooled it to 1400 K in 9 ps and then to 100 K, and relaxed it. r²SCAN at 500 eV (PAW, Γ point, dipole correction) then relaxed it for up to 12 steps, towards 0.12 eV/Å. Atoms tagged 0 stayed where the potentials put them, and those tagged 2 moved as one body. The undoped stacks' and crystalline oxides' values were calculated beforehand in the DFT code, with the same PAW files. A threshold shift is the vacuum step of a blank, which is the same stack with a layer of HfO₂, less this stack's. The blank's layer has as many cations as this one. What HSE06 adds to the blank is taken from a blank with eight. No cell was tested for whether bonds still join the silica to the hafnia.", "check_against_measurements": "At this dose the method failed its check. With La, Al and Y, mean shifts from the blank were 0.37 V off, where predicting no shift gives 0.29, though the three came out in the measured order. From the stack with no layer, which wasn't the check's zero, they were 0.20 V off. The measured values were interpolated or scaled from other doses, and the other elements and quantities are unchecked at this one. No measured shift was compared for B. No measured shift was compared for Ca.", "limits": "There is no silicon channel, gate metal or fixed charge, and the layer was put at the interface by hand. The potentials have no explicit long-range electrostatics. PET-MAD's energies favour large dipoles more than r²SCAN's do, so it probably exaggerates differences between layers. The slab's free faces can set its gap. The melt's height is fixed by an assumed volume for each oxide, which the added thickness mostly repeats.", "note": "This is one small glass. Its step scatters from glass to glass by 0.6 to 1.2 V, depending on the layer, so only the mean of many is a prediction. A state's shares are as the DFT code divides it among the atoms, and another division would give other shares.", "zero_of_the_shifts": "The blank only adds HfO₂ to HfO₂, which should shift nothing, yet its vacuum step lies 0.41 ± 0.05 V from that of the stack with no layer, for an unknown cause. So the zero of these shifts is unsure by about that much, and those from the blank were mostly more negative than the measured ones.", "threshold_shift_of_all_cells_V": {"mean": -0.853, "standard_error": 0.074, "cells": 128, "mean_from_the_stack_with_no_layer": -0.443}, "r2SCAN": {"vacuum_step_hafnia_less_silica_eV": -1.417, "slab_gap_eV": 3.311, "highest_filled_state_shares": {"Si": 0.03, "O": 0.95, "Hf": 0.0, "B": 0.0, "Ca": 0.02}, "lowest_empty_state_shares": {"Si": 0.0, "O": 0.4, "Hf": 0.6, "B": 0.0, "Ca": 0.0}, "threshold_shift_V": -0.833, "largest_force_left_eV_per_angstrom": 0.061, "dopants": {"B": {"effective_coordination_number": 2.93, "oxygen_bond_angstrom": 1.373, "share_of_its_oxygens_on_Si": 0.12, "share_of_its_oxygens_on_Hf": 0.56}, "Ca": {"effective_coordination_number": 4.53, "oxygen_bond_angstrom": 2.326, "share_of_its_oxygens_on_Si": 0.42, "share_of_its_oxygens_on_Hf": 0.46}}, "Si_O_Si_bridges": 44, "oxygens_on_one_Si": 8, "O_O_bonds": 0}, "structure_from_the_learned_potentials": {"cell_angstrom": [10.5, 10.5, 30.0], "elements": "Si O O O O Si Si O O O Si O Si O O Si Si O Si Si O O O O O O O Si O O Si O O O O O O O Si O Si Si O O Si O Si O O O O Si O O O O Si O O O Si O O Si O O Si O O Si Si Si O Hf Hf O O O O O O O O Hf O Hf O O O O O Hf O Hf O Hf O O O O O Hf Hf O O Hf Hf O O O O O Hf Hf O O O O Hf Hf O O O O Hf Hf O O O O Hf Hf O O Hf Hf O Hf Hf O O O Hf O O O B O B O Ca O O O B O B O Ca O Ca O B O O Ca B Ca O O Ca", "tags": "000001011011011100101010101100101100001101100101011011011110000110100100221222121111112221212121122121112212111222111122122112111222222112212211111111111111111111111111111", "positions_angstrom": [[2.89, 8.423, 5.979], [7.888, 6.806, 6.328], [8.286, 2.009, 7.306], [9.665, 8.575, 5.831], [4.387, 8.602, 5.404], [9.991, 0.812, 11.923], [6.776, 9.222, 8.861], [4.326, 3.445, 9.887], [2.306, 6.665, 12.227], [8.072, 8.752, 7.997], [0.648, 9.41, 13.508], [0.539, 5.711, 10.472], [1.938, 3.24, 7.046], [7.12, 10.339, 9.983], [8.841, 6.328, 13.13], [9.437, 5.794, 10.127], [1.843, 8.073, 8.52], [3.144, 2.26, 6.567], [8.742, 7.663, 12.22], [1.388, 6.0, 6.521], [6.292, 2.025, 10.764], [4.971, 0.527, 5.814], [2.05, 9.226, 12.698], [1.742, 9.541, 5.622], [8.665, 4.715, 11.101], [8.966, 5.626, 8.516], [9.008, 7.282, 10.644], [8.659, 4.737, 12.783], [0.643, 9.047, 7.979], [0.4, 2.81, 6.742], [0.78, 1.209, 10.093], [2.182, 4.626, 6.284], [4.504, 8.291, 12.002], [9.914, 3.904, 13.346], [7.006, 9.18, 5.569], [5.868, 2.868, 6.258], [1.496, 6.551, 8.053], [10.315, 5.756, 6.224], [3.137, 8.002, 12.844], [6.107, 8.034, 9.812], [8.16, 8.385, 6.403], [6.929, 0.669, 11.392], [8.396, 0.938, 12.051], [10.125, 0.452, 6.352], [8.85, 5.644, 6.892], [2.351, 1.532, 10.022], [0.329, 9.528, 6.442], [1.882, 8.031, 10.102], [4.987, 1.571, 8.318], [0.069, 2.168, 11.242], [3.242, 5.838, 9.832], [9.874, 1.693, 7.323], [0.222, 10.333, 10.827], [6.062, 0.188, 12.656], [2.157, 7.042, 5.544], [5.966, 6.103, 11.508], [5.939, 7.672, 11.481], [2.288, 3.789, 11.463], [9.869, 8.65, 12.822], [5.635, 9.435, 7.734], [4.702, 1.822, 6.725], [6.578, 3.609, 8.62], [3.113, 8.473, 7.596], [2.025, 6.444, 10.604], [0.084, 0.495, 13.406], [1.97, 3.516, 8.631], [2.703, 3.193, 10.079], [10.328, 1.296, 8.808], [8.047, 4.34, 6.428], [5.579, 2.56, 9.448], [7.188, 3.207, 7.15], [5.518, 9.542, 6.121], [3.398, 2.143, 22.768], [10.397, 0.673, 24.161], [3.46, 4.27, 20.334], [6.893, 2.142, 22.773], [5.142, 4.63, 24.538], [5.148, 7.071, 24.589], [1.638, 6.387, 16.098], [5.149, 9.88, 24.534], [2.959, 7.401, 18.184], [6.966, 4.585, 19.457], [5.336, 8.444, 20.954], [3.465, 7.838, 20.064], [6.683, 9.546, 18.316], [1.508, 5.896, 17.967], [10.394, 4.67, 22.581], [10.392, 7.394, 22.776], [10.402, 9.922, 22.577], [1.633, 3.594, 21.001], [1.65, 9.877, 24.532], [6.91, 6.188, 20.469], [3.394, 4.671, 22.583], [3.515, 0.683, 20.716], [10.395, 2.145, 22.775], [6.868, 2.552, 20.006], [1.154, 5.999, 20.108], [3.395, 7.392, 22.778], [8.643, 4.63, 24.537], [10.276, 4.72, 18.238], [6.899, 7.39, 22.77], [9.214, 3.127, 17.456], [2.421, 8.262, 16.1], [9.015, 6.015, 20.534], [1.649, 1.818, 24.585], [3.398, 0.672, 24.16], [10.349, 4.346, 20.31], [8.641, 7.074, 24.596], [8.735, 3.219, 20.97], [6.042, 7.982, 16.6], [3.014, 4.663, 18.388], [3.401, 9.916, 22.578], [6.896, 5.924, 24.165], [8.644, 3.26, 23.063], [5.097, 3.324, 21.013], [8.122, 3.738, 15.876], [3.26, 2.229, 19.351], [10.306, 2.061, 16.323], [6.894, 0.675, 24.164], [8.645, 8.51, 23.061], [5.617, 0.867, 20.39], [1.643, 4.626, 24.537], [8.649, 9.883, 24.529], [4.596, 6.013, 20.274], [10.224, 0.982, 20.59], [1.644, 8.508, 23.061], [8.19, 0.765, 20.564], [1.61, 0.852, 21.064], [3.526, 9.728, 19.5], [5.143, 1.823, 24.591], [5.144, 3.262, 23.063], [5.148, 8.508, 23.062], [1.639, 7.069, 24.591], [6.896, 9.92, 22.58], [10.39, 5.922, 24.166], [6.883, 9.78, 20.364], [10.468, 2.342, 19.176], [1.646, 3.26, 23.061], [3.392, 5.922, 24.168], [6.963, 0.958, 14.775], [8.643, 1.823, 24.59], [6.896, 4.668, 22.582], [10.318, 7.636, 20.384], [7.742, 2.058, 18.248], [5.864, 9.37, 14.641], [3.762, 1.753, 17.066], [5.316, 8.913, 15.805], [0.177, 7.739, 18.374], [0.499, 9.112, 18.352], [4.151, 9.378, 16.295], [1.432, 4.702, 13.16], [7.384, 4.146, 13.631], [1.684, 8.304, 20.993], [10.394, 9.768, 19.429], [4.111, 2.323, 18.221], [5.341, 2.901, 18.383], [6.315, 0.034, 14.038], [0.915, 9.057, 15.026], [6.029, 1.121, 16.869], [8.457, 8.459, 20.938], [8.957, 2.102, 14.444], [6.692, 7.198, 18.734], [7.095, 4.258, 15.033], [7.259, 8.34, 12.228], [3.357, 7.688, 14.391], [1.592, 1.372, 17.518], [6.48, 8.262, 17.874], [5.405, 5.181, 17.583], [1.358, 9.633, 17.49], [5.976, 4.7, 15.558], [5.314, 5.637, 9.544]]}, "structure_after_r2SCAN": {"cell_angstrom": [10.5, 10.5, 30.0], "elements": "Si O O O O Si Si O O O Si O Si O O Si Si O Si Si O O O O O O O Si O O Si O O O O O O O Si O Si Si O O Si O Si O O O O Si O O O O Si O O O Si O O Si O O Si O O Si Si Si O Hf Hf O O O O O O O O Hf O Hf O O O O O Hf O Hf O Hf O O O O O Hf Hf O O Hf Hf O O O O O Hf Hf O O O O Hf Hf O O O O Hf Hf O O O O Hf Hf O O Hf Hf O Hf Hf O O O Hf O O O B O B O Ca O O O B O B O Ca O Ca O B O O Ca B Ca O O Ca", "tags": "000001011011011100101010101100101100001101100101011011011110000110100100221222121111112221212121122121112212111222111122122112111222222112212211111111111111111111111111111", "positions_angstrom": [[2.89, 8.423, 5.979], [7.888, 6.806, 6.328], [8.286, 2.009, 7.306], [9.665, 8.575, 5.831], [4.387, 8.602, 5.404], [9.996, 0.724, 11.879], [6.776, 9.222, 8.861], [4.326, 3.436, 9.918], [2.296, 6.609, 12.206], [8.072, 8.752, 7.997], [0.625, 9.323, 13.413], [0.527, 5.721, 10.414], [1.938, 3.24, 7.046], [7.152, 10.361, 9.93], [8.772, 6.304, 13.098], [9.436, 5.775, 10.101], [1.843, 8.073, 8.52], [3.144, 2.26, 6.567], [8.697, 7.623, 12.17], [1.388, 6.0, 6.521], [6.341, 2.047, 10.739], [4.971, 0.527, 5.814], [2.069, 9.174, 12.679], [1.742, 9.541, 5.622], [8.699, 4.669, 11.059], [8.966, 5.626, 8.516], [8.945, 7.241, 10.603], [8.675, 4.712, 12.727], [0.643, 9.047, 7.979], [0.4, 2.81, 6.742], [0.786, 1.222, 10.086], [2.182, 4.626, 6.284], [4.489, 8.227, 11.975], [9.931, 3.937, 13.358], [7.006, 9.18, 5.569], [5.868, 2.868, 6.258], [1.496, 6.551, 8.053], [10.315, 5.756, 6.224], [3.132, 7.928, 12.812], [6.097, 8.052, 9.811], [8.16, 8.385, 6.403], [6.932, 0.663, 11.331], [8.393, 0.843, 12.037], [10.125, 0.452, 6.352], [8.85, 5.644, 6.892], [2.35, 1.569, 10.05], [0.329, 9.528, 6.442], [1.922, 7.988, 10.098], [4.987, 1.571, 8.318], [0.028, 2.123, 11.252], [3.246, 5.783, 9.807], [9.874, 1.693, 7.323], [0.272, 10.303, 10.774], [5.977, 0.149, 12.51], [2.157, 7.042, 5.544], [6.003, 6.084, 11.463], [5.933, 7.65, 11.46], [2.227, 3.845, 11.463], [9.861, 8.606, 12.682], [5.635, 9.435, 7.734], [4.702, 1.822, 6.725], [6.578, 3.609, 8.62], [3.113, 8.473, 7.596], [2.025, 6.386, 10.583], [0.089, 0.409, 13.36], [1.97, 3.516, 8.631], [2.69, 3.239, 10.097], [10.328, 1.296, 8.808], [8.047, 4.34, 6.428], [5.573, 2.567, 9.446], [7.188, 3.207, 7.15], [5.518, 9.542, 6.121], [3.017, 1.992, 22.484], [10.016, 0.522, 23.877], [3.089, 4.126, 20.04], [6.512, 1.992, 22.488], [4.761, 4.48, 24.254], [4.767, 6.921, 24.305], [1.467, 6.193, 15.816], [4.768, 9.729, 24.25], [2.628, 7.226, 17.97], [6.55, 4.446, 19.219], [5.009, 8.274, 20.673], [3.105, 7.698, 19.845], [6.399, 9.354, 18.038], [1.15, 5.712, 17.671], [10.013, 4.52, 22.297], [10.011, 7.243, 22.492], [10.021, 9.771, 22.293], [1.28, 3.433, 20.723], [1.269, 9.726, 24.248], [6.544, 6.06, 20.218], [3.014, 4.521, 22.298], [3.162, 0.596, 20.443], [10.014, 1.995, 22.491], [6.5, 2.41, 19.749], [0.785, 5.822, 19.822], [3.014, 7.241, 22.494], [8.262, 4.48, 24.252], [9.961, 4.518, 17.968], [6.518, 7.239, 22.486], [8.9, 2.898, 17.264], [2.274, 8.105, 15.999], [8.649, 5.843, 20.24], [1.268, 1.668, 24.3], [3.017, 0.522, 23.875], [9.984, 4.166, 20.05], [8.26, 6.924, 24.312], [8.323, 3.115, 20.695], [5.731, 7.808, 16.318], [2.663, 4.505, 18.101], [3.02, 9.766, 22.293], [6.515, 5.773, 23.881], [8.263, 3.11, 22.779], [4.68, 3.118, 20.734], [7.9, 3.651, 15.715], [2.888, 2.065, 19.013], [10.007, 1.846, 16.144], [6.513, 0.524, 23.88], [8.264, 8.36, 22.776], [5.265, 0.702, 20.053], [1.262, 4.476, 24.253], [8.268, 9.732, 24.245], [4.21, 5.867, 20.045], [9.868, 0.714, 20.323], [1.264, 8.357, 22.776], [7.834, 0.612, 20.364], [1.253, 0.691, 20.809], [3.172, 9.587, 19.298], [4.762, 1.673, 24.307], [4.763, 3.112, 22.779], [4.767, 8.358, 22.778], [1.258, 6.918, 24.306], [6.515, 9.769, 22.296], [10.01, 5.772, 23.882], [6.532, 9.635, 20.078], [10.087, 2.148, 18.976], [1.265, 3.11, 22.777], [3.011, 5.771, 23.884], [6.807, 0.94, 14.636], [8.262, 1.672, 24.306], [6.515, 4.517, 22.298], [9.946, 7.44, 20.086], [7.364, 1.878, 18.012], [5.626, 9.404, 14.512], [3.399, 1.702, 16.709], [5.047, 8.826, 15.605], [-0.148, 7.545, 18.062], [0.175, 8.912, 18.075], [3.934, 9.342, 16.186], [1.511, 4.698, 13.322], [7.352, 4.046, 13.445], [1.29, 8.141, 20.713], [9.997, 9.562, 19.117], [3.745, 2.222, 17.886], [4.976, 2.774, 18.091], [6.169, 0.019, 13.897], [0.797, 8.865, 14.908], [5.669, 0.938, 16.634], [8.082, 8.282, 20.654], [8.81, 2.065, 14.24], [6.355, 7.004, 18.446], [6.92, 4.141, 14.813], [7.235, 8.334, 12.217], [3.365, 7.58, 14.355], [1.299, 1.186, 17.302], [6.178, 8.076, 17.593], [5.154, 5.011, 17.28], [1.11, 9.454, 17.317], [5.748, 4.532, 15.246], [5.325, 5.631, 9.513]]}, "run_times": ["melt and quench of 2 cells with the learned potential PET-MAD, 64 runs (171 atoms): 2,069 to 6,524 s each on 4 vCPUs (AMD EPYC, Intel Xeon).", "r²SCAN relaxation, 128 runs (171 atoms): 123 to 849 s each on 16 vCPUs (AMD EPYC, Intel Xeon).", "HSE06 single point, 4 runs (171 atoms): 473 to 707 s each on 16 vCPUs (AMD EPYC)."]}